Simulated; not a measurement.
{"formula": "Ag6PdF12", "space_group": "R-3", "property": "magnetic ground state among collinear orders", "method": {"name": "r²SCAN", "program": "dft", "known_error": "On oxides and halides that come out as metals without a U in our tests, it told rightly whether a magnet has a net moment or is an antiferromagnet in 25 of 44, and gave moments to 32 of 38 that have no magnetic order. Its competing phases and elements may have used one too. Put on one zero, their energies agreed within 0.13 meV per atom in nine of ten, but about one magnetic run in fifty ended in another state."}, "notes": ["The moments are spins alone, and a site's is that within a sphere whose radius is about 0.4 of its atom's shortest bond.", "A label such as F1 counts that element's sites, in the structure's order.", "Without a U, r²SCAN can turn an insulating oxide or halide with moments into a metal.", "r²SCAN can give a metal moments that are too large, or that the real one lacks, and can choose the wrong order."], "caution": "Some of these results are doubtful; see the notes after them.", "structure": {"cell": {"a": 10.103, "c": 9.454}, "sites": [["Ag", "18f", 0.044, 0.2507, 0.6516], ["Pd", "3a", 0, 0, 0], ["F", "18f", 0.0194, 0.233, 0.4007], ["F", "18f", 0.0534, 0.1802, 0.8841]], "relaxed_in": "r²SCAN", "starting_structure": "a calculated one from the Alexandria database"}, "values": {"magnetic_order": "ferromagnetic", "kind_of_order_is_decided_in_this_method": true, "net_moment_μB_per_formula_unit": 2.0, "magnetisation_T": 0.084, "site_moments_μB": {"Ag": 0.23, "Pd": -0.07, "F1": 0.1}, "spin_polarisation_at_fermi_level_percent": -100, "whole_band_gap_of_the_insulating_spin_eV": 1.16, "list_of_orders": [{"order": "parallel spins", "energy_meV_per_magnetic_atom": 0}, {"order": "spins opposed in 1/3 of the Ag–Ag pairs at 3.70 Å", "energy_meV_per_magnetic_atom": 6.1}, {"order": "spins opposed in all of the Ag–Ag pairs at 3.70 Å", "energy_meV_per_magnetic_atom": 7.0}, {"order": "no moments", "energy_meV_per_magnetic_atom": 24}]}, "ground_state": {"method": "r²SCAN", "program": "dft", "energy_above_hull_meV_per_atom": 3}, "notes_on_the_results": {"notes": ["By their coarse meshes of k-points, the list's energies can be several meV off.", "The polarisation is averaged over about 0.1 eV, and is negative since it favours the minority spin.", "This is the lowest state found from nine collinear starts. The list's distances and energies, per Ag, are from rougher runs with fewer k-points, on the structure relaxed from parallel spins. With the full k-points, and relaxed only where that promised a gain, the best other state lies 6.0 meV per Ag higher.", "The ground state's Fermi level lies about 0.3 eV below a gap of about 0.6 eV, with 2 holes between them for every 19 atoms. It is a half-metal, with its gap in the majority spin."]}}